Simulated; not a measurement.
{"formula": "NiIrBi6", "space_group": "C2/m", "property": "Mössbauer parameters", "of": {"nucleus": "193Ir"}, "method": {"name": "r²SCAN+rVV10", "program": "dft", "known_error": "These runs use's own PAW data, which differ from the ground state's."}, "notes": ["Spin–orbit coupling is left out, which can move the gradients at and beside Ir and Bi. In our tests it moved some heavy elements' by next to nothing, and Bi's in Bi₂Se₃ by over half.", "Where the asymmetry is near 1, the signs and Vzz's axis say little."], "values": {"sites": {"Ir": {"isomer_shift_mm_per_s": -0.5, "quadrupole_splitting_mm_per_s": 0.45, "Vzz_1e21_V_per_m2": 2.54, "asymmetry": 0.98}}}, "structure": {"cell": {"a": 13.588, "b": 9.626, "c": 9.61, "beta": 134.96}, "sites": [["Ni", "4e", 0.25, 0.25, 0], ["Ir", "4f", 0.25, 0.25, 0.5], ["Bi", "4i", 0.1538, 0, 0.3162], ["Bi", "4i", 0.1636, 0, 0.9944], ["Bi", "8j", 0.0041, 0.3336, 0.6632], ["Bi", "8j", 0.166, 0.3409, 0.1618]], "relaxed_in": "r²SCAN+rVV10", "starting_structure": "a calculated one from the Alexandria database"}, "ground_state": {"method": "r²SCAN+rVV10", "program": "dft", "energy_above_hull_meV_per_atom": 24, "magnetic_order": "none"}, "notes_on_the_results": {"notes": ["The parameters are for atoms at rest. Velocities are for the γ ray of 73 keV. The splitting has the sign of eQVzz, for the ground level's tabulated quadrupole moment Q of +751 mb (Stone, IAEA, INDC(NDS)-0833, 2021).", "At Ir, a coarser mesh of k-points changes the quadrupole splitting by 0.05 mm/s.", "At Ir the asymmetry is so near 1 that the quadrupole splitting and Vzz have no sign.", "By Löwdin's projections in the DFT code, Ir's d orbitals hold 8.21 electrons, and dxy + dx²−y² − (dxz + dyz)/2 − dz² is +0.02, with z along the axis of Vzz. These counts move charge from anions to cations, so they compare only between sites with like neighbours, and to about 0.03 electron. A positive imbalance makes Vzz more positive, but uneven p orbitals, which aren't counted, often outweigh it.", "The isomer shift is against Ir metal, from the density at the nucleus by a straight line that is fitted to the measured shifts of 7 sites. So few sites make the known error itself unsure, and five of them are complex ions, which we calculated in salts of our own choice."]}, "run_times": {"this_property": ["r²SCAN+rVV10 single point with electric field gradients (16 atoms, 500 k-points): 83 s on 16 vCPUs (Intel Xeon).", "r²SCAN+rVV10 single point with electric field gradients on a coarser k-mesh as a check (16 atoms, 192 k-points): 92 s on 4 vCPUs (Intel Xeon).", "r²SCAN+rVV10 single point (16 atoms, 192 k-points): 32 s on 16 vCPUs (AMD EPYC).", "Together these used 37 vCPU-minutes."]}}